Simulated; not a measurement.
{"formula": "BaNiO3", "space_group": "P6_3/mmc", "property": "large polarons", "method": {"name": "r²SCAN+U (U = 2.4 eV on Ni), by Fröhlich's model and Feynman's solution of it, from the band masses, the Born charges and the vibrations at Γ", "program": "dft", "known_error": "In our tests on six simple semiconductors and halides, the electrons' coupling lay within 20% of the value that follows from measurements in five (listed by Devreese, arXiv:cond-mat/0004497) and was half of it in CuCl (whose measured phonon we took from memory), and holes, edges of d or f bands and compounds of Pb, Bi or Po weren't tested."}, "notes": ["Masses are in electron masses, at the polar phonons' energy from each band edge, and α is the Fröhlich coupling. The model leaves out short-range forces, which can trap a carrier whatever its α.", "Here k is in the reciprocal vectors of the cell that is given.", "The remaining notes are on the crystal's structure and ground state.", "In a compound of low-spin Fe, Co or Ni without moments, the gap in r²SCAN+U can be too wide as well as too narrow."], "caution": "Some of these results are doubtful; see the notes after them.", "structure": {"cell": {"a": 5.65, "c": 4.779}, "sites": [["Ba", "2c", "1/3", "2/3", 0.25], ["Ni", "2a", 0, 0, 0], ["O", "6h", 0.8531, 0.7062, 0.25]], "relaxed_in": "r²SCAN+U (U = 2.4 eV on Ni)", "starting_structure": "a measured one from the Crystallography Open Database"}, "values": {"electron_frohlich_coupling": null, "electron_polaron_binding_meV": null, "electron_polaron_mass_m_e": null, "hole_frohlich_coupling": 7.0, "hole_polaron_binding_meV": null, "hole_polaron_mass_m_e": null, "mean_longitudinal_polar_phonon_meV": 26}, "ground_state": {"method": "r²SCAN+U", "program": "dft", "energy_above_hull_meV_per_atom": 0, "magnetic_order": "none"}, "notes_on_the_results": {"notes": ["ε∞ is 5.50 and ε₀ is too large to be sure of, and 1/ε∞ − 1/ε₀, as a mean over directions, is 0.150. The longitudinal polar modes that screen most lie between 7 and 82 meV. One mean stands for them only roughly.", "Electrons, at a point near k = (0.5, 0, 0.36): the conductivity mass is 1.6, and α uses ⟨√m⟩² = 1.7. Summed over the polar modes, α is 4.90, and with a mean phonon of 27 meV the length √(ħ/2mω) is 9.2 Å. The polaron is bound by 140 meV, and its mass is 7.2. None of these numbers for the electrons counts as a value, since in r²SCAN+U another valley, or a flat stretch of the band, lies within 0.05 eV of their edge, and the model leaves that out.", "Holes, at Γ: the conductivity mass is 3.5, and α uses ⟨√m⟩² = 3.5, over 3 bands. Summed over the polar modes, α is 7.00, and with a mean phonon of 26 meV the length √(ħ/2mω) is 6.4 Å. The polaron is bound by 215 meV, and its mass is 75. The bands' mixing, which is left out, would make the polaron heavier. By direction and band, the masses run from about 0.86 to 5.7 or more, so one mass stands for them only roughly. The polaron's binding and mass count as no value, since so strongly coupled a carrier may well trap itself and hop, which a large polaron's model doesn't describe."]}, "run_times": {"this_property": ["r²SCAN+U DFPT Γ-point phonons, permittivity and Born charges with their ground state (10 atoms, 150 k-points, 6×6×6 k-mesh for the field's response in a reduced basis): 3.2 min on 16 vCPUs (AMD EPYC).", "r²SCAN+U single point with band energies, 6 runs (10 atoms, 392 k-points): from 4 s (bands at 1 k-point) to 9 s (bands at 106 k-points) on 4 vCPUs (AMD EPYC), summing to 34 s.", "Together these used 54 vCPU-minutes."]}}